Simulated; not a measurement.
{"formula": "NiAu6Zn", "space_group": "P4/mmm", "property": "relaxed structure and formation energy", "method": {"name": "r²SCAN", "program": "dft", "known_error": "On magnetic metals in our tests, it missed measured formation enthalpies by 0.08 eV per atom and volumes by 2% on average. Its competing phases and elements may have used any of our builds. Put on one zero, their energies agreed within 0.13 meV per atom in nine of ten, but about one magnetic run in fifty ended in another state."}, "notes": ["A learned potential took the relaxation's first steps, and DFT finished it. No distortion of lower symmetry was looked for, except any that an order of spins or orbitals brings, so the crystal may be unstable against one.", "The hull is built from a list of measured and predicted phases of these elements, in the same method. Most of those were relaxed by a learned potential and then loosely by DFT, which in a few left the potential's cell as it was.", "In our tests the cohesive energies of 22 transition metals missed by 0.4 eV per atom on average, and a compound carries its elements' errors in proportion.", "The states at the Fermi level are averaged over about 0.1 eV.", "A label such as Au1 counts that element's sites, in the structure's order.", "The formation energy is relative to ferromagnetic fcc Ni, fcc Au and hcp Zn.", "Our list of phases has no other structure of this formula, so none was compared.", "r²SCAN can give a metal moments that are too large, or that the real one lacks, and can choose the wrong order."], "caution": "Some of these results are doubtful; see the notes after them.", "structure": {"cell": {"a": 5.696, "c": 3.999}, "sites": [["Ni", "1a", 0, 0, 0], ["Au", "2f", 0, 0.5, 0], ["Au", "4k", 0.2478, 0.2478, 0.5], ["Zn", "1c", 0.5, 0.5, 0]], "relaxed_in": "r²SCAN", "before_relaxation": {"source": "a calculated one from the Alexandria database", "space_group": "P4/mmm", "cell": {"a": 5.791, "c": 4.024}, "sites": [["Ni", "1a", 0, 0, 0], ["Au", "2f", 0, 0.5, 0], ["Au", "4k", 0.2477, 0.2477, 0.5], ["Zn", "1c", 0.5, 0.5, 0]]}}, "values": {"formation_energy_eV_per_atom": -0.011, "energy_above_hull_meV_per_atom": 64, "cohesive_energy_eV_per_atom": 3.34, "band_gap_eV": 0.0, "states_at_fermi_level_per_eV_per_atom": 0.39, "unenhanced_sommerfeld_coefficient_mJ_per_K2_per_mol_of_atoms": 0.93, "density_g_per_cm3": 16.71, "volume_Å3_per_atom": 16.22, "magnetic_order": "ferromagnetic", "kind_of_order_is_decided_in_this_method": false, "net_moment_μB_per_formula_unit": 0.07, "dimensions_of_bonding": 3, "is_polar": false, "nearest_neighbours_Å": {"Au–Au": 2.82, "Ni–Au": 2.83, "Au–Zn": 2.85}, "neighbours": {"Ni": "12 Au (8 at 2.83 and 4 at 2.85 Å) [cuboctahedron]", "Au1": "8 Au at 2.84 Å, 2 Ni at 2.85 Å and 2 Zn at 2.85 Å [cuboctahedron]", "Au2": "8 Au (2 at 2.82, 4 at 2.84 and 2 at 2.87 Å), 2 Ni at 2.83 Å and 2 Zn at 2.85 Å [cuboctahedron]", "Zn": "12 Au at 2.85 Å [cuboctahedron]"}, "shortest_distances_of_other_pairs_Å": {"Ni–Ni": 4.0, "Zn–Zn": 4.0}, "lowest_mixture_of_other_formulas": [{"formula": "Au3Zn", "space_group": "Cmce", "share_of_atoms": 0.5, "formation_energy_eV_per_atom": -0.149, "structure_is_from": "the Materials Project"}, {"formula": "Au", "share_of_atoms": 0.375}, {"formula": "Ni", "share_of_atoms": 0.125}], "energy_above_that_mixture_meV_per_atom": 64}, "notes_on_the_results": {"notes": ["The magnetic order is undecided, since the lowest states are too close to rank with confidence.", "Its bands and formation energy have no values with spin–orbit coupling, since the further runs for that didn't find the crystal's magnetic state again. Those runs have no gap, with the coupling or without it."]}, "run_times": {"relaxation_and_ground_state": ["The learned potential PET-OMat, first guess at the structure, which DFT may not use (8 atoms): 7 s on 4 vCPUs (Intel Xeon).", "r²SCAN single point, 12 runs: from 7 s (8 atoms, 216 k-points, light settings) to 58 s (16 atoms, 5×5×5 k-mesh, spin-polarised, light settings) on 4 vCPUs (AMD EPYC), summing to 3.5 min.", "r²SCAN single point, 8 runs (spin-polarised): from 27 s (8 atoms, 1,024 k-points) to 13 min (32 atoms, 256 k-points) on 16 vCPUs, summing to 22 min.", "r²SCAN relaxation (8 atoms, 300 k-points, spin-polarised, 5 steps): 15 s on 16 vCPUs (AMD EPYC).", "r²SCAN single point (16 atoms, 108 k-points, spin-polarised, light settings): 43 s on 4 vCPUs (AMD EPYC).", "r²SCAN single point (16 atoms, 160 k-points, spin-polarised, light settings): 37 s on 16 vCPUs (AMD EPYC).", "r²SCAN single point with band energies (8 atoms, 1,024 k-points, bands at 165 k-points, spin-polarised): 27 s on 16 vCPUs (AMD EPYC).", "r²SCAN single point with density of states (8 atoms, 200 k-points, 1,600-point k-mesh for the density of states, spin-polarised): 29 s on 16 vCPUs (Intel Xeon).", "r²SCAN+SOC single point with density of states (8 atoms, 200 k-points, 1,600-point k-mesh for the density of states): 36 s on 16 vCPUs (AMD EPYC).", "Together these used 6.9 vCPU-hours."]}}